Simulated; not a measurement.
{"formula": "FeNi4Pt", "space_group": "Cmmm", "property": "plasma frequency and Fermi velocity", "method": {"name": "r²SCAN", "program": "The DFT code and BoltzTraP2 26.3.1", "known_error": "In our tests on 28 metals, its plasma frequencies missed the measured ones by 13% in the median and were mostly too high, most of all in the magnets Fe and FeSn, at 1.7 and 2.6 times the measured."}, "notes": ["BoltzTraP2 interpolated the bands from 469 irreducible k-points. The sums over the Fermi surface are at 300 K, without spin–orbit coupling. The plasma frequency is Drude's, unscreened. All electrons are taken to have one mean free path λ, which isn't calculated. Correlations that make electrons heavier are left out.", "These are the figures of the magnetic order that is given, and can change much with that order.", "The remaining notes are on the crystal's structure and ground state.", "r²SCAN puts the magnetic metals Cr, Fe and Co too low in energy beside many of their compounds, so one that has been made can seem unstable, most of all where that element is among its competing phases.", "r²SCAN can give a metal moments that are too large, or that the real one lacks, and can choose the wrong order."], "structure": {"cell": {"a": 3.614, "b": 10.683, "c": 3.634}, "sites": [["Fe", "2a", 0, 0, 0], ["Ni", "4i", 0, 0.3303, 0], ["Ni", "4j", 0, 0.1719, 0.5], ["Pt", "2c", 0.5, 0, 0.5]], "relaxed_in": "r²SCAN", "starting_structure": "a calculated one from the Alexandria database"}, "values": {"plasma_frequency_eV": 5.88, "rms_fermi_velocity_1e5_m_per_s": 4.95, "resistivity_times_mean_free_path_1e-16_ohm_m2": 9.07, "lowest_plasma_frequency_eV": 5.69, "highest_plasma_frequency_eV": 5.98, "resistivity_times_mean_free_path_along_best_axis_1e-16_ohm_m2": 8.01, "resistivity_times_mean_free_path_along_worst_axis_1e-16_ohm_m2": 9.74, "spin_polarisation_of_current_percent": 60}, "ground_state": {"method": "r²SCAN", "program": "dft", "energy_above_hull_meV_per_atom": 26, "magnetic_order": "ferromagnetic"}, "notes_on_the_results": {"notes": ["The plasma frequency is 5.98 eV along c, 5.96 along b and 5.69 along a, with a root mean square of 5.88.", "The resistivity times λ is 8.01 × 10⁻¹⁶ Ω m² along c, 9.68 along a and 9.74 along b, with a harmonic mean of 9.07.", "The mean plasma frequency is 5.26 eV for the majority spin and 2.62 eV for the minority spin, which add in squares. In these sums the two spins have 0.15 and 0.48 states per eV and atom, with root-mean-square velocities of 9.10 and 2.52 × 10⁵ m/s. With one relaxation time, the current's spin polarisation is 60%, in favour of the majority spin."]}, "run_times": {"this_property": ["r²SCAN single point with band energies, 3 runs (6 atoms, 1,344 k-points, spin-polarised): from 15 s (bands at 170 k-points) to 20 s (bands at 320 k-points) on 16 vCPUs (AMD EPYC), summing to 55 s.", "BoltzTraP2, band interpolation and Boltzmann transport, 2 runs (6 atoms, 14 bands): 26 s (469 irreducible k-points) and 29 s (170 irreducible k-points) on 4 vCPUs (AMD EPYC).", "Together these used 18 vCPU-minutes."]}}